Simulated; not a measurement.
{"formula": "TiNb2Bi", "space_group": "Cmcm", "property": "relaxed structure and formation energy", "method": {"name": "r²SCAN", "program": "dft", "known_error": "On compounds other than oxides and halides in our tests, it missed measured formation enthalpies by 0.06 eV per atom and volumes by 1.6% on average. Its competing phases and elements may have used any of our builds. Put on one zero, their energies agreed within 0.13 meV per atom in nine of ten, but about one magnetic run in fifty ended in another state."}, "notes": ["A learned potential took the relaxation's first steps, and DFT finished it. No distortion of lower symmetry was looked for, except any that an order of spins or orbitals brings, so the crystal may be unstable against one.", "The values with spin–orbit coupling rest on a further run, with no atom moved and the spins started along c. All the others leave it out. In our tests on four compounds of Pb, formation energies lay 0.12 eV per atom below measured enthalpies on average without the coupling, and 0.03 below with it.", "The hull is built from a list of measured and predicted phases of these elements, in the same method. Most of those were relaxed by a learned potential and then loosely by DFT, which in a few left the potential's cell as it was.", "In our tests the cohesive energies of 22 transition metals missed by 0.4 eV per atom on average, and a compound carries its elements' errors in proportion.", "Without spin–orbit coupling, which lowers free atoms of Tl, Pb, Bi and Po, the cohesive energy is too high.", "The states at the Fermi level are averaged over about 0.1 eV.", "A label such as Nb1 counts that element's sites, in the structure's order.", "The formation energy is relative to ω-Ti (lower in r²SCAN than its usual form), bcc Nb and rhombohedral Bi.", "Our list of phases has no other structure of this formula, so none was compared."], "caution": "Some of these results are doubtful; see the notes after them.", "structure": {"cell": {"a": 3.604, "b": 19.33, "c": 4.608}, "sites": [["Ti", "4c", 0, 0.1749, 0.25], ["Nb", "4c", 0, 0.563, 0.25], ["Nb", "4c", 0, 0.9479, 0.25], ["Bi", "4c", 0, 0.3267, 0.25]], "relaxed_in": "r²SCAN", "before_relaxation": {"source": "a calculated one from the Alexandria database", "space_group": "Cmcm", "cell": {"a": 3.586, "b": 19.34, "c": 4.653}, "sites": [["Ti", "4c", 0, 0.1739, 0.25], ["Nb", "4c", 0, 0.5629, 0.25], ["Nb", "4c", 0, 0.9486, 0.25], ["Bi", "4c", 0, 0.3257, 0.25]]}}, "values": {"formation_energy_eV_per_atom": -0.119, "energy_above_hull_meV_per_atom": 19, "cohesive_energy_eV_per_atom": 5.08, "band_gap_eV": 0.0, "states_at_fermi_level_per_eV_per_atom": 0.77, "unenhanced_sommerfeld_coefficient_mJ_per_K2_per_mol_of_atoms": 1.82, "density_g_per_cm3": 9.16, "volume_Å3_per_atom": 20.07, "magnetic_order": "antiferromagnetic", "kind_of_order_is_decided_in_this_method": true, "net_moment_μB_per_formula_unit": 0.0, "formation_energy_with_spin_orbit_eV_per_atom": -0.095, "band_gap_with_spin_orbit_eV": 0.0, "states_at_fermi_level_with_spin_orbit_per_eV_per_atom": 0.76, "dimensions_of_bonding": 3, "is_polar": false, "nearest_neighbours_Å": {"Ti–Nb": 2.82, "Nb–Nb": 2.86, "Ti–Bi": 2.93}, "neighbours": {"Ti": "4 Nb (2 at 2.82 and 2 at 3.31 Å) and 5 Bi at 2.93 Å", "Nb1": "2 Ti at 2.82 Å, 8 Nb (2 at 2.86, 4 at 2.93 and 2 at 3.35 Å) and 2 Bi at 3.14 Å", "Nb2": "8 Nb (2 at 2.86, 4 at 2.93 and 2 at 3.06 Å), 2 Bi at 2.96 Å and 2 Ti at 3.31 Å", "Bi": "5 Ti at 2.93 Å and 4 Nb (2 at 2.96 and 2 at 3.14 Å)"}, "shortest_distances_of_other_pairs_Å": {"Ti–Ti": 3.6, "Bi–Bi": 3.6}, "lowest_mixture_of_other_formulas": [{"formula": "Ti4NbBi4", "space_group": "I4/m", "share_of_atoms": 0.562, "formation_energy_eV_per_atom": -0.245, "structure_is_from": "our own calculations"}, {"formula": "Nb", "share_of_atoms": 0.438}], "energy_above_that_mixture_meV_per_atom": 19}, "notes_on_the_results": {"notes": ["Only some starts reach its moments, and DFT often gives such a metal moments that the real one lacks, so this one's may not be real.", "In its magnetic order, a distortion strains the crystal by up to 0.3% and shifts atoms by up to 0.03 Å, which is averaged out in the structure that is given."]}, "run_times": {"relaxation_and_ground_state": ["The learned potential PET-MAD, first guess at the structure, which DFT may not use (8 atoms): 11 s on 4 vCPUs (Intel Xeon).", "r²SCAN single point, 10 runs (8 atoms): from 9 s (288 k-points, light settings) to 23 s (560 k-points) on 4 vCPUs (AMD EPYC), summing to 2.5 min.", "r²SCAN single point, 7 runs (16 atoms, spin-polarised): from 11 s (100 k-points, light settings) to 33 s (280 k-points) on 16 vCPUs (AMD EPYC), summing to 2.3 min.", "r²SCAN relaxation, 6 runs: from 15 s (8 atoms, 560 k-points, 6 steps) to 29 s (8 atoms, 280 k-points, spin-polarised, 10 steps) on 16 vCPUs (AMD EPYC), summing to 2.2 min.", "r²SCAN single point with band energies (16 atoms, 280 k-points, bands at 218 k-points, spin-polarised): 59 s on 16 vCPUs (AMD EPYC).", "r²SCAN single point with density of states (16 atoms, 72 k-points, 576-point k-mesh for the density of states, spin-polarised): 33 s on 16 vCPUs (AMD EPYC).", "r²SCAN+SOC single point with density of states (16 atoms, 72 k-points, 576-point k-mesh for the density of states): 2.0 min on 16 vCPUs (AMD EPYC).", "Together these used 2.3 vCPU-hours."]}}